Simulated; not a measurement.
{"formula": "K2SrNi(NO2)6", "space_group": "Fm-3", "property": "relaxed structure and formation energy", "method": {"name": "r²SCAN+U (U = 2.4 eV on Ni)", "program": "dft", "known_error": "On oxides and halides with a U in our tests, it missed measured formation enthalpies by 0.03 eV per atom and volumes by 1% on average. Its competing phases and elements may have used any of our builds. Put on one zero, their energies agreed within 0.13 meV per atom in nine of ten, but about one magnetic run in fifty ended in another state."}, "notes": ["A learned potential took the relaxation's first steps, and DFT finished it. No distortion of lower symmetry was looked for, except any that an order of spins or orbitals brings, so the crystal may be unstable against one.", "The hull is built from a list of measured and predicted phases of these elements, in the same method. Most of those were relaxed by a learned potential and then loosely by DFT, which in a few left the potential's cell as it was.", "The energies of the metals with a U, and of O₂, F₂ and Cl₂, each have a shift that is fitted to measured formation enthalpies.", "Our list of phases has no other structure of this formula, so none was compared.", "In our tests on oxides of divalent Mn or Ni, the gap in r²SCAN with a U was mostly too narrow, by up to 1.8 eV.", "r²SCAN+U can choose the wrong magnetic order, or give one to a crystal that really has none."], "caution": "Some of these results are doubtful; see the notes after them.", "structure": {"cell": {"a": 10.48}, "sites": [["K", "8c", 0.25, 0.25, 0.25], ["Sr", "4a", 0, 0, 0], ["Ni", "4b", 0.5, 0.5, 0.5], ["N", "24e", 0.3014, 0, 0], ["O", "48h", 0, 0.1015, 0.2394]], "relaxed_in": "r²SCAN+U (U = 2.4 eV on Ni)", "before_relaxation": {"source": "a measured one from the Crystallography Open Database", "space_group": "Fm-3", "cell": {"a": 10.506}, "sites": [["K", "8c", 0.25, 0.25, 0.25], ["Sr", "4a", 0, 0, 0], ["Ni", "4b", 0.5, 0.5, 0.5], ["N", "24e", 0.3022, 0, 0], ["O", "48h", 0, 0.101, 0.2396]]}}, "values": {"formation_energy_eV_per_atom": -0.994, "energy_above_hull_meV_per_atom": 111, "band_gap_eV": 2.27, "gap_is_direct": false, "least_direct_gap_eV": 2.32, "density_g_per_cm3": 2.89, "volume_Å3_per_atom": 13.08, "magnetic_order": "ferromagnetic", "kind_of_order_is_decided_in_this_method": false, "net_moment_μB_per_formula_unit": 2.0, "dimensions_of_bonding": 3, "is_polar": false, "nearest_neighbours_Å": {"N–O": 1.25, "Ni–N": 2.08, "Sr–O": 2.72, "K–O": 3.05}, "neighbours": {"K": "12 O at 3.05 Å [KO₁₂ icosahedron]", "Sr": "12 O at 2.72 Å [distorted SrO₁₂ icosahedron]", "Ni": "6 N at 2.08 Å [NiN₆ octahedron]", "N": "2 O at 1.25 Å (117° apart) and 1 Ni at 2.08 Å", "O": "1 N at 1.25 Å, 1 Sr at 2.72 Å and 2 K at 3.05 Å"}, "lowest_mixture_of_other_formulas": [{"formula": "KNO3", "space_group": "Pnma", "share_of_atoms": 0.455, "formation_energy_eV_per_atom": -1.148, "structure_is_from": "the Materials Project"}, {"formula": "Sr(NO3)2", "space_group": "Pa-3", "share_of_atoms": 0.327, "formation_energy_eV_per_atom": -1.27, "structure_is_from": "the Materials Project"}, {"formula": "N2", "share_of_atoms": 0.109}, {"formula": "NiO", "space_group": "Fm-3m", "share_of_atoms": 0.091, "formation_energy_eV_per_atom": -1.234, "structure_is_from": "the Materials Project"}, {"formula": "SrO", "space_group": "Fm-3m", "share_of_atoms": 0.018, "formation_energy_eV_per_atom": -3.05, "structure_is_from": "the Materials Project"}], "energy_above_that_mixture_meV_per_atom": 111}, "measured": ["Measured at an unlisted temperature: a = 10.506 Å (Takagi et al., Acta Crystallographica B 32, 2524, 1976; COD 2106601). The relaxed volume is 0.7% smaller. In the measured cell, the relaxed fractional coordinates put every atom within 0.01 Å of its measured place.", "Measured: volume 13.18 Å³/atom (diffraction)."], "notes_on_the_results": {"notes": ["Another state ties with parallel spins, which are shown by convention.", "The formation energy is relative to bcc K, fcc Sr (ferromagnetic in r²SCAN, unlike the real metal; the moments lower that metal by about 8 meV per Sr atom), Ni's fitted energy, N₂ molecules and O₂'s fitted energy.", "The relaxed crystal is itself among the listed phases, and the Materials Project or the COD lists a sample in its space group.", "The magnetic order is undecided, since the lowest states are too close to rank with confidence. The spins lie 7.4 Å or more apart and hardly couple, so they would be paramagnetic at all but the lowest temperatures.", "The gap depends on the order: in r²SCAN+U and on the same k-points, another state, with opposed spins and no net moment, has a gap that is 0.06 eV wider.", "Occupations of the d shells' natural orbitals, out of 1 for each spin, with U = 2.4 eV on Ni: Ni, majority 1.00 × 2, 0.98 × 3 and minority 0.98 × 3, 0.24 × 2.", "The band gap is indirect, from Γ to X. Both edges of the gap belong to the majority spin. The least direct gap within one spin lies at X."]}, "run_times": {"relaxation_and_ground_state": ["r²SCAN+U single point, 6 runs (22 atoms): from 7 s (3×3×3 k-mesh, light settings) to 19 s (5×5×5 k-mesh, spin-polarised) on 4 vCPUs (AMD EPYC), summing to 67 s.", "r²SCAN+U single point, 3 runs (44 atoms, spin-polarised): from 12 s (16 k-points, light settings) to 29 s (64 k-points) on 16 vCPUs (AMD EPYC), summing to 54 s.", "r²SCAN+U relaxation (22 atoms, 3×3×3 k-mesh, spin-polarised, 6 steps): 10 s on 16 vCPUs (AMD EPYC).", "r²SCAN+U single point with band energies, 2 runs (22 atoms, 128 k-points, spin-polarised): 9 s (bands at 18 k-points) and 9 s (bands at 6 k-points) on 16 vCPUs (AMD EPYC).", "Together these used 26 vCPU-minutes."]}}